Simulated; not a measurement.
{"formula": "MgAl2O4", "space_group": "Fd-3m", "property": "the gap and the moments in a hybrid functional", "method": {"name": "a hybrid functional, starting from the crystal as relaxed in r²SCAN", "program": "dft", "settings": {"hybrid": "r2SCANh"}, "run_in": "r²SCANh", "as_run": ["The DFT code calculated the crystal as relaxed in r²SCAN, with no atom moved, in r²SCANh, which has 10% exact exchange at every range, with the rest of exchange and correlation from r²SCAN."], "in_general": "Bands and any moments are made self-consistent in the hybrid from the ground state's magnetic order, with atoms held and without spin–orbit coupling. The less a crystal screens, the more exact exchange it needs. In our tests against 125 nonmagnetic solids' measured gaps, HSE06 was mostly nearer where PBE0 gave under 5 eV, which averaged 0.5 too wide. PBE0 was nearer above. Beyond 6.5 eV both fell short. The DFT code gives the levels and the moments, and our own scripts find the band edges among them."}, "notes": ["The DFT code calculated the crystal as relaxed in r²SCAN, with no atom moved, in r²SCANh, which has 10% exact exchange at every range, with the rest of exchange and correlation from r²SCAN."], "values": {"band_gap_by_r²SCANh_in_eV": 7.08}, "structure": {"origin_choice": 2, "cell": {"a": 8.084}, "sites": [["Mg", "8a", 0.125, 0.125, 0.125], ["Al", "16d", 0.5, 0.5, 0.5], ["O", "32e", 0.2636, 0.2636, 0.2636]], "relaxed_in": "r²SCAN", "starting_structure": "a measured one from the Crystallography Open Database"}, "notes_on_the_results": {"notes": ["Band gap (r²SCANh): 7.08 eV, indirect, from a point near k = (0.24, 0.24, 0.05) to Γ. At their nearest, the two edges' k-points lie 0.26 Å⁻¹ apart. The least direct gap is 7.09 eV, at Γ. r²SCAN's own gap is 6.20 eV, and its least direct gap is 6.21 eV. Here k is in the reciprocal axes of the conventional cell."]}, "run_times": {"this_calculation": ["r²SCANh single point with band energies (14 atoms, 4×4×4 k-mesh, bands at 1 k-point): 28 s on 16 vCPUs (Intel Xeon)."]}}